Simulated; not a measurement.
{"subject": "Segregation of O as an interstitial to the coincidence interface of Al-terminated θ-CuAl2(001) with two sheets of graphene", "series": ["Guests as interstitials at the coincidence interface of Al-terminated θ-CuAl2(001) with two sheets of graphene, in which the guest changes", "O as an interstitial at the interfaces of CuAl2 (θ phase), in which the other material or the faces that meet changes"], "method": "Plane-wave PAW r²SCAN+rVV10, at a cutoff of 540 eV, with no spin–orbit coupling, zero-point energy or entropy. The periodic cell has 170 sites and one guest for every 1.08 nm² of the interface, 8.5 Å from its images. Its size is fixed, and its second interface, whose atoms are held, is 13.3 Å away across the CuAl2. The learned potential PET-MAD proposed forms at the interface from 66 starts. r²SCAN+rVV10 relaxed 8 of those forms, mostly the likeliest to be lowest. The perfect crystal, in a cell of 96 sites, was searched likewise. Throughout, the perfect crystal included, the guest is an added atom. It may prefer another sort of site, which isn't compared here. A guest beside a vacancy wasn't tried, and a large one may lie lower there. Nor was it tried on the sites of the C or inside that, where it may lie lower. Relaxations ran to 0.015 eV/Å, looser than the program's default, on 5 k-points with a Gaussian smearing of 0.25 eV. Each energy is a single point on 27 k-points, at a smearing of 0.15 eV, with a search for lower electronic states, extrapolated to no smearing. In those the program solves a few k-points and interpolates to the rest, which isn't its default, and the search's trials take a coarser mesh. The other cells' meshes are about as dense. The other methods are such single points on r²SCAN+rVV10's lowest structures, scaled to their own volume of CuAl2: rev-vdW-DF2 (510 eV, lengths × 1.0121) and RPBE+D4 (510 eV, lengths × 0.9952). Neighbours are an element's atoms up to 1.25 times as far as its nearest. A Bader charge is left out where the program warned that the basins are ill-defined. A segregation energy is a form's energy less that of the guest's lowest form in the perfect crystal, so a negative one means that the interface binds it. Whether the guest would dissolve or precipitate isn't tested.", "known_errors": "In our tests on 6 cases at interfaces, twice the area moved the lowest segregation energy by 0.04 eV on average (8% of the mean size, and at most 0.11 eV), and the change in the work of separation by 0.07 eV on average (8% of the mean size, and at most 0.18 eV). Harder searches on other potentials found a form over 0.05 eV lower, in the bulk or at the interface, in none of 20 random cases, and on the faces in 4 of 20. None of those tests had a compound wire or SiO2. An added guest in a conducting compound has many forms. ", "lab_check": "Too few measurements could be compared to pass or fail our segregation energies at interfaces. Against the only one, a loosely measured enthalpy at Al's interface with Al₂O₃, r²SCAN bound the guest too weakly, by 57% of the measured size.", "clean_interface": {"method": "r²SCAN+rVV10", "surface_cells_of_wire_and_partner": [3, 20], "angle_between_their_shortest_lattice_vectors_deg": 15.0, "wire_strain_percent": 0, "partner_principal_strains_percent": [3.5, -0.4], "wire_thickness_A": 13.3, "partner_thickness_A": 6.5, "wire_atoms_in_a_full_layer": 18, "wire_atoms_added_at_the_interface": 0, "wires_outer_layers": [{"atoms": 12, "spacing_from_the_partners_first_layer_A": 3.49}, {"atoms": 6, "spacing_from_the_partners_first_layer_A": 4.45}], "pairs_across_the_interface": {"Al-C": {"shortest_A": 3.5}, "Cu-C": {"shortest_A": 4.48}}, "work_of_separation_J_m2": 0.35, "work_of_parting_one_layer_within_the_wire_J_m2": 2.4, "found_by": "learned potentials' searches over translations and the number of the wire's formula units, with the lowest forms relaxed in r²SCAN+rVV10. The orientation and termination were chosen, and the interface was kept sharp."}, "doubts": ["Some of these results are doubtful; see the notes after them."], "in_the_perfect_crystal": [{"form": "interstitial", "r²SCAN+rVV10": {"nearest_site_of_the_clean_cell_A": 1.8, "guest_to_neighbours_A": {"Al": [1.91, 1.91, 1.91, 1.91]}, "guest_Voronoi_volume_A3": 10.5, "largest_move_of_the_host_A": 0.2}}], "at_the_interface": [{"form": "interstitial, 0.9 Å from the plane", "such_places_per_nm2": 0.93, "r²SCAN+rVV10": {"nearest_site_of_the_clean_cell_A": 1.68, "guest_to_neighbours_A": {"Al": [1.82, 1.82, 1.94]}, "guest_Voronoi_volume_A3": 13.5, "largest_move_of_the_host_A": 0.5, "segregation_energy_eV": -0.52}}, {"form": "interstitial, 0.9 Å from the plane", "such_places_per_nm2": 0.93, "r²SCAN+rVV10": {"nearest_site_of_the_clean_cell_A": 1.68, "guest_to_neighbours_A": {"Al": [1.82, 1.82, 1.94]}, "guest_Voronoi_volume_A3": 13.5, "largest_move_of_the_host_A": 0.52, "segregation_energy_eV": -0.51}}, {"form": "interstitial, 0.9 Å from the plane", "such_places_per_nm2": 1.86, "r²SCAN+rVV10": {"nearest_site_of_the_clean_cell_A": 1.67, "guest_to_neighbours_A": {"Al": [1.81, 1.81, 1.94]}, "guest_Voronoi_volume_A3": 13.3, "largest_move_of_the_host_A": 0.52, "segregation_energy_eV": -0.49}}, {"form": "interstitial, 0.9 Å from the plane", "such_places_per_nm2": 1.86, "r²SCAN+rVV10": {"nearest_site_of_the_clean_cell_A": 1.67, "guest_to_neighbours_A": {"Al": [1.81, 1.81, 1.93]}, "guest_Voronoi_volume_A3": 13.2, "largest_move_of_the_host_A": 0.47, "segregation_energy_eV": -0.49}}, {"form": "interstitial, 0.9 Å from the plane", "such_places_per_nm2": 1.86, "r²SCAN+rVV10": {"nearest_site_of_the_clean_cell_A": 1.66, "guest_to_neighbours_A": {"Al": [1.81, 1.81, 1.94]}, "guest_Voronoi_volume_A3": 13.5, "largest_move_of_the_host_A": 0.51, "segregation_energy_eV": -0.49}}, {"form": "interstitial, 0.9 Å from the plane", "such_places_per_nm2": 1.86, "r²SCAN+rVV10": {"nearest_site_of_the_clean_cell_A": 1.67, "guest_to_neighbours_A": {"Al": [1.81, 1.81, 1.94]}, "guest_Voronoi_volume_A3": 13.1, "largest_move_of_the_host_A": 0.53, "segregation_energy_eV": -0.48}}], "lowest_form": {"segregation_energy_eV": {"r²SCAN+rVV10": -0.52, "rev-vdW-DF2": -0.41, "RPBE+D4": -0.64}, "agreement": "The methods agree on the sign. In r²SCAN+rVV10, rev-vdW-DF2 and RPBE+D4 the interface binds the guest. They span 0.23 eV, or 36% of the largest."}, "cohesion": {"method": "The cell is parted between its two materials by 13 Å of vacuum, with a dipole correction, and relaxed. The change in the work of separation is the guest's energy on the faces less that in its lowest form at the interface (Rice and Wang's measure), so a positive one strengthens it and a negative one embrittles it. This is ideal brittle parting, with no plasticity, and it matters only as far as the guest gathers there. r²SCAN+rVV10 relaxed 5 of the potential's forms on the faces. The two materials stay joined at the cell's second interface.", "lab_check": "This sort missed its lab check, of the sign of a guest's effect on adhesion. With the guest in the lowest form that counted on either face, r²SCAN (in some cases r²SCAN+rVV10) had the right sign in 12 of 13 cases where it lowers a measured adhesion, and in 6 of 11 where it raises one (3 of 11 before we found values on oxides' faces unsound, and stopped counting them). With the guest kept on the wire's face those were 9 of 13 and 9 of 11. Most of the measurements are loose, and a bare face can be far more reactive than a real one.", "doubts": ["Some of these results are doubtful; see the notes after them."], "with_the_guest_on_the_face_of_the_wire": {"form": "added, 0.9 Å beyond the outermost plane of the face of CuAl2", "r²SCAN+rVV10": {"guest_to_neighbours_A": {"Al": [1.82, 1.83, 1.95]}, "largest_move_of_the_host_A": 0.53, "guest_Bader_charge_e": -1.81, "change_in_work_function_eV": -0.03, "segregation_energy_eV": -0.57}, "change_in_work_of_separation_eV_per_guest": {"r²SCAN+rVV10": -0.06, "rev-vdW-DF2": -0.07, "RPBE+D4": -0.06}, "at_this_coverage": {"r²SCAN+rVV10": {"J_m2": -0.01, "percent_of_the_clean_work": -2.6}}, "agreement": "The methods agree on the sign. In r²SCAN+rVV10, rev-vdW-DF2 and RPBE+D4 it lowers the work of separation of the interface. They span 0.01 eV, or 14% of the largest."}, "with_the_guest_on_the_face_of_the_other_material": {"form": "added, 1.5 Å beyond the outermost plane of the face of C", "r²SCAN+rVV10": {"guest_to_neighbours_A": {"C": [1.45, 1.45]}, "largest_move_of_the_host_A": 1.32, "guest_Bader_charge_e": -0.86, "change_in_work_function_eV": 0.29, "segregation_energy_eV": 4.86}, "change_in_work_of_separation_eV_per_guest": {"r²SCAN+rVV10": 5.38, "rev-vdW-DF2": 4.94, "RPBE+D4": 5.22}, "at_this_coverage": {"r²SCAN+rVV10": {"J_m2": 0.8, "percent_of_the_clean_work": 228.8}}, "agreement": "The methods agree on the sign. In r²SCAN+rVV10, rev-vdW-DF2 and RPBE+D4 it raises the work of this parting, which isn't the easiest. They span 0.44 eV, or 8% of the largest."}, "notes_on_the_results": {"doubts": ["In RPBE+D4, on the faces, the program questioned a state or an energy (dispersion_reference_change)."]}}, "structure": {"about": "The lowest form at the interface, relaxed in r²SCAN+rVV10, in Å, from the guest outwards. The interface is normal to z.", "cell": [[5.99, 5.99, 0.0], [-11.981, 5.99, 0.0], [-0.42, -0.42, 19.72]], "atoms": "O 0.00 0.00 0.00; Al 0.60 -1.48 -0.87; Al -1.47 0.60 -0.88; Al 1.28 1.28 -0.71; C -0.13 -0.07 2.74; C 1.26 -0.48 2.72; C -0.54 1.32 2.72; C -1.14 -1.08 2.71; Cu 2.52 -0.46 -1.95; Cu -0.46 2.53 -1.95; Al 0.48 0.49 -3.23; C 2.26 0.53 2.69; C 0.46 2.32 2.69; Al -1.41 -1.40 -3.08; C 1.66 -1.87 2.69; C -0.73 -2.47 2.68; C -1.93 1.72 2.69; C -2.53 -0.67 2.68; C 1.86 1.92 2.69; Cu -0.53 -3.41 -1.78; Cu -3.42 -0.51 -1.78; C 0.66 -2.87 2.68; C -2.93 0.72 2.68; Al -2.82 -2.80 -0.93; Al 3.46 -2.45 -0.87; Al -2.47 3.47 -0.86; Al 1.60 -2.51 -3.19; Al -2.52 1.62 -3.19; C 3.66 0.12 2.67; C 0.06 3.72 2.67; Al 4.46 0.53 -0.84; C 3.06 -2.27 2.67; Al 1.60 -4.29 -0.86; Al -4.30 1.61 -0.86; C -1.74 -3.47 2.67; C -2.33 3.12 2.67; C -3.53 -1.68 2.67; C 2.86 2.92 2.68; Al 3.47 1.59 -3.19; Al 1.58 3.48 -3.19; C 4.06 -1.27 2.67; Cu 2.55 -0.45 -4.35; Cu -0.46 2.56 -4.34; C -1.33 4.12 2.67; C 1.06 -4.27 2.66; C -4.33 1.12 2.66; C 4.66 1.13 2.66; Cu -0.47 -3.43 -4.27; Cu -3.45 -0.45 -4.27; C 3.46 -3.67 2.67; Al 0.50 -1.40 -5.52; Al -1.41 0.51 -5.51; C -4.93 -1.27 2.66; Al 4.60 -1.39 -3.14; Al -5.48 -1.50 -0.84; Al -1.40 4.61 -3.14; C -3.73 3.52 2.67; C 2.46 -4.67 2.66; C -5.33 0.12 2.66; Al 1.58 1.60 -5.54; C -4.73 2.52 2.66; C 0.88 0.89 5.97; C 1.27 -0.51 6.00; C -0.52 1.28 6.00; C 0.27 -1.51 5.96; C -1.12 -1.11 5.96; C -1.52 0.28 5.96; C 5.45 -1.68 2.66; Al -5.48 0.49 -3.08; Al 3.50 -4.41 -3.05; Al -4.42 3.51 -3.05; Al -2.47 -2.46 -5.49; C 1.88 1.89 5.96; Al 6.35 -1.27 -0.86; C 6.05 0.72 2.66; C 2.68 -0.91 6.02; C -0.92 2.69 6.02; C 0.69 -2.90 5.98; C -2.91 0.70 5.98; C -2.12 -2.11 5.98; C 4.85 -4.07 2.67; C 3.27 1.48 5.97; C 1.47 3.28 5.97; Al 3.51 -2.49 -5.50; Al -2.50 3.52 -5.50; C 6.46 -0.67 2.66; C 3.68 0.10 5.97; C 0.09 3.69 5.97; C 3.08 -2.31 5.97; C -2.32 3.09 5.97; C 2.08 -3.31 5.96; C 5.86 -3.07 2.66; C -3.32 2.08 5.96; Cu -6.44 2.54 -1.75; C -1.72 -3.50 6.02; C -3.51 -1.71 6.02; Al 6.47 0.53 -3.09; Cu 2.55 -0.45 -6.71; Cu -0.46 2.56 -6.71; Al 4.60 0.51 -5.51; C -0.32 -3.91 6.04; Al 1.56 -4.41 -5.47; C -3.92 -0.31 6.04; Al -4.43 1.58 -5.47; C -6.72 0.53 2.66; Al -7.28 0.38 -0.86; Cu -0.45 -3.44 -6.68; Cu -3.45 -0.44 -6.67; C 5.07 -0.31 5.95; Al -5.49 -1.38 -5.51; Al 0.50 0.51 -7.90; C 4.47 -2.70 5.98; C -2.71 4.48 5.98; C 2.48 -4.70 5.96; C -4.71 2.49 5.96; C -5.32 0.09 5.98; Al -1.39 -1.38 -7.86; Cu -6.45 2.53 -4.23; C -7.73 -0.48 2.66; C 5.47 -1.71 5.96; C 7.85 -1.08 2.66; C -5.71 1.48 5.99; Al 1.60 -2.49 -7.87; Al -2.50 1.61 -7.87; C 6.07 0.68 5.98; Cu 2.17 -0.83 8.27; Cu -0.84 2.18 8.27; Al 6.50 -1.43 -5.45; Cu 8.52 -0.43 -1.75; C -6.31 -0.91 5.95; C 3.86 -5.11 5.98; Al 3.50 1.61 -7.87; Al 1.60 3.51 -7.87; C 4.87 -4.10 6.03; Cu -0.83 -3.82 8.27; Cu -3.83 -0.82 8.27; Al 4.59 -1.41 -7.87; Al -1.42 4.60 -7.87; Al -7.43 0.52 -5.45; C 8.85 -0.07 2.66; Cu 5.53 -3.45 -6.65; C 6.86 -2.12 5.98; Cu 2.56 -0.43 -9.09; Cu -0.45 2.57 -9.09; Cu 8.51 -0.45 -4.23; C 7.46 0.29 5.99; Al -5.51 0.49 -7.85; Al 3.48 -4.41 -7.84; Al -4.42 3.49 -7.84; Al 1.20 1.21 9.52; Al 0.10 -1.79 9.52; Al -1.80 0.11 9.52; Cu -0.44 -3.43 -9.08; Cu -3.44 -0.43 -9.08; C -7.70 -0.51 5.96; C 7.87 -1.11 6.03; Al 6.47 0.50 -7.85; Al -2.89 -2.88 9.52; Al 4.19 0.11 9.52; Al 3.05 -2.92 9.53; Al -2.93 3.06 9.53; Cu 5.03 -3.94 8.28; Al 1.16 -4.84 9.52; Al -4.85 1.17 9.52; Cu 8.52 -0.45 -6.65; Cu 5.51 -3.47 -9.06; Al -5.89 -1.79 9.52; Al 6.02 -1.86 9.53; Cu 8.03 -0.95 8.28; Al -7.86 0.04 9.53; Cu 8.50 -0.47 -9.06"}, "notes_on_the_results": {"doubts": ["In RPBE+D4, at the interface, the program questioned a state or an energy (dispersion_reference_change)."]}, "run_times": ["r²SCAN+rVV10 stresses of the perfect crystal, for its lattice, in the DFT code (6 atoms): 122 s on 16 vCPUs (AMD EPYC).", "relaxations with the learned potential PET-MAD, which propose the guest's sites, 4 runs (96 to 170 atoms): 125 to 670 s each on 16 vCPUs (AMD EPYC, Intel Xeon).", "r²SCAN+rVV10 relaxation, 28 runs (96 to 171 atoms): 101 to 4,856 s each on 8 vCPUs (AMD EPYC, Intel Xeon).", "r²SCAN+rVV10 single point, with a search for lower electronic states, in the DFT code, 2 runs (96 to 97 atoms): 416 to 669 s each on 8 vCPUs (AMD EPYC, Intel Xeon).", "rev-vdW-DF2 stresses of the perfect crystal, for its lattice, in the DFT code (6 atoms): 88 s on 16 vCPUs (AMD EPYC).", "rev-vdW-DF2 single point, with a search for lower electronic states, in the DFT code, 2 runs (96 to 97 atoms): 169 to 736 s each on 8 vCPUs (AMD EPYC, Intel Xeon).", "RPBE+D4 stresses of the perfect crystal, for its lattice, in the DFT code (6 atoms): 64 s on 16 vCPUs (AMD EPYC).", "RPBE+D4 single point, with a search for lower electronic states, in the DFT code, 2 runs (96 to 97 atoms): 178 to 222 s each on 8 vCPUs (AMD EPYC).", "r²SCAN+rVV10 single point, with a search for lower electronic states, in the DFT code, 9 runs (170 to 171 atoms): 430 to 2,930 s each on 16 vCPUs (AMD EPYC, Intel Xeon).", "rev-vdW-DF2 single point, with a search for lower electronic states, in the DFT code, 2 runs (170 to 171 atoms): 27 to 28 s each on one H100.", "RPBE+D4 single point, with a search for lower electronic states, in the DFT code, 2 runs (170 to 171 atoms): 25 to 27 s each on one H100.", "r²SCAN+rVV10 single point, with a search for lower electronic states, in the DFT code, 2 runs (170 to 171 atoms): 56 s each on one H100.", "rev-vdW-DF2 single point, with a search for lower electronic states, in the DFT code, 3 runs (170 to 171 atoms): 398 to 808 s each on 16 vCPUs (AMD EPYC, Intel Xeon).", "RPBE+D4 single point, with a search for lower electronic states, in the DFT code, 3 runs (170 to 171 atoms): 440 to 759 s each on 16 vCPUs (Intel Xeon)."]}